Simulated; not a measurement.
{"formula": "KBaOF", "space_group": "R3m", "property": "spin–orbit splittings at the band edges", "method": {"name": "r²SCAN with spin–orbit coupling", "program": "dft", "known_error": "In our tests on 11 semiconductors with no atom heavier than tellurium, r²SCAN's split-off energies were typically 5% under the measured ones (in Carrier and Wei, arXiv:cond-mat/0403409), while its gaps are usually too narrow, and its spin splittings have had only one test against measurement (Sakano et al., arXiv:1205.3005)."}, "notes": ["The bands, and so the gap, were made self-consistent with spin–orbit coupling, with no atom moved.", "Coordinates of k are in the reciprocal axes of the conventional cell.", "The remaining notes are on the crystal's structure and ground state.", "The gap in r²SCAN is typically 20 to 30% too narrow, by our tests."], "values": {"r²SCAN_gap_without_the_coupling_eV": 3.77, "r²SCAN_gap_with_the_coupling_eV": 3.76, "valence_top_at": "near k = (0.06, 0.47, 1)", "conduction_bottom_at": "Γ", "valence_spin_splitting_meV": 17, "valence_spin_splitting_coefficient_α_eV_Å": 0.1, "conduction_spin_splitting_meV": 0, "conduction_spin_splitting_coefficient_α_eV_Å": 0.06}, "structure": {"cell": {"a": 3.92, "c": 18.848}, "sites": [["K", "3a", 0, 0, 0], ["Ba", "3a", 0, 0, 0.4895], ["O", "3a", 0, 0, 0.7605], ["F", "3a", 0, 0, 0.2484]], "relaxed_in": "r²SCAN", "starting_structure": "a calculated one from the Alexandria database"}, "ground_state": {"method": "r²SCAN", "program": "dft", "energy_above_hull_meV_per_atom": 58, "magnetic_order": "none"}, "notes_on_the_results": {"notes": ["Without the coupling, neither edge is a threefold level that lies clear of the other bands, so no split-off energy is given.", "Spins at the valence edge: the band's two branches lie 17 meV apart. The edge lies 0.089 Å⁻¹ from the zone-boundary point k = (0, 0.5, 1), where time reversal makes them meet, and 4.4 meV higher than the band there. Near that point they part by 2αk, with a linear coefficient α of 0.10 eV Å along [1 0 0] and next to nothing across it. The spins keep mostly to one axis, roughly along [1 3 1]. Their component along it makes up 99% of their squared length, with each direction of k weighted by its splitting squared. The points that are equivalent to it, or nearly, have other axes, and over them all the share is 54%. Rashba's pattern makes up 49% of the spins' squared length, with the same weights.", "Spins at the conduction edge: the band's two branches lie within 1 meV of each other. Near Γ they part by 2αk, with a linear coefficient α of 0.06 eV Å across [0 0 1] and next to nothing along it. The spins circle round the point at right angles to k, in Rashba's pattern. Their component along any one axis makes up at most 50% of their squared length, with each direction of k weighted by its splitting squared. Rashba's pattern makes up 100% of the spins' squared length, with the same weights."]}, "run_times": {"this_property": ["r²SCAN+SOC single point with band energies (4 atoms, 108 k-points, with a search for the band edges over many further k-points): 16 s on 4 vCPUs (Intel Xeon)."]}}